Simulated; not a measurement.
{"formula": "Ba4AgZr3O12", "space_group": "Im-3m", "property": "orbital make-up of the electronic states", "method": {"name": "r²SCAN, with Löwdin's projections of the states", "program": "our DFT code", "known_error": "In our tests on 61 crystals, our DFT code and VASP agreed within 0.05 eV on a centre and 1 point on a share nine times in ten, but another choice of orbitals often changes a share by 10 to 60% of itself, and typically moves a centre by 0.1 eV, or by 0.3 for an early metal's d and 0.7 for a metal's p."}, "notes": ["Our DFT code projects the states on free atoms' orbitals, made orthogonal by Löwdin's method, and our own script averages over energy, so counts and shares are approximate.", "A shell's centre is the mean energy of the middle 80% of its filled states, over all its element's atoms, and its marks are the means around their 10% and 90% points. Its count includes its share of the bonds, so a formally empty shell has one too.", "What a shell has below the lowest energy that is counted, as in the 2s bands of N, O and F, is left out, so its count can be short.", "Energies are from the Fermi level, and states are counted down to −12 eV, or −17 for Ba 5p. A shell may have gaps between its marks, so its centre is a mean and needn't be a level. Weight in a distant band can pull a mark far out, and the centre too.", "Densities of states are of both spins, and are converged to about 5%, except beside narrow peaks and in dips. Those at the Fermi level are averaged over about 0.1 eV, so beside a steep edge they take in its tail.", "The rest of the states lies in shells that aren't named, such as most elements' outer s, or in no orbital, as between the atoms. Most metals' empty p shells aren't projected on, so their neighbours' counts and shares take in part of that weight.", "The empty d shell of Ba is projected on for the shares, and not for the counts.", "The d shell of Ba is wide enough to take in part of the neighbours' states, so its weight at the Fermi level can be too high.", "These states are calculated without spin–orbit coupling, which would split Ba 5p."], "caution": "The crystal's structure or ground state is in some doubt; see the notes after the results.", "values": {"filled_shells": {"Ag 4d": {"electrons_per_atom": 8.9, "centre_eV": -5.12, "lower_mark_eV": -6.2, "upper_mark_eV": -1.8}, "Ba 5p": {"electrons_per_atom": 5.9, "centre_eV": -11.08, "lower_mark_eV": -11.3, "upper_mark_eV": -10.2}, "Zr 4d": {"electrons_per_atom": 1.9, "centre_eV": -3.28, "lower_mark_eV": -5.3, "upper_mark_eV": -2.0}, "O 2p": {"electrons_per_atom": 5.1, "centre_eV": -2.25, "lower_mark_eV": -4.3, "upper_mark_eV": -1.0}}, "states_at_the_fermi_level_per_eV_per_atom": 0.17, "mean_states_per_eV_per_atom_in_ranges_from_the_fermi_level": {"−1.5 to 0 eV": 0.63, "−0.3 to 0 eV": 0.14, "0 to 0.3 eV": 0.15, "0 to 1.5 eV": 0.1}, "shares_at_the_fermi_level_percent": {"O 2p": 55, "Ag 4d": 31, "Zr 4d": 6, "the rest": 8}, "states_at_the_fermi_level_per_eV_per_atom_of_its_element": {"Ag 4d": 1.03, "Ba 5d": 0.002, "Zr 4d": 0.062, "O 2p": 0.15}}, "structure": {"cell": {"a": 8.363}, "sites": [["Ag", "2a", 0, 0, 0], ["Ba", "8c", 0.25, 0.25, 0.25], ["Zr", "6b", 0, 0.5, 0.5], ["O", "12d", 0.25, 0, 0.5], ["O", "12e", 0.2515, 0, 0]], "relaxed_in": "r²SCAN", "starting_structure": "a calculated one from the Alexandria database"}, "ground_state": {"method": "r²SCAN", "program": "our DFT code", "energy_above_hull_meV_per_atom": 63, "magnetic_order": "none"}, "notes_on_the_results": {"notes": ["Within 1.5 eV of the Fermi level the density of states, per eV and atom and averaged over about 0.1 eV, is highest (1.93) at the lower end of that range. Within 1.5 eV of the Fermi level it is lowest (0.000) at the upper end of that range.", "The remaining notes are on the crystal's structure and ground state.", "The ground state's Fermi level lies about 0.9 eV below a gap of about 3.0 eV, with 3 holes between them for every 20 atoms.", "By the formula's charges, there are holes on its Ag or its anions, which r²SCAN may spread too far. So the real crystal may have moments or a gap, as most other salts with such holes do in our calculations."]}, "run_times": {"this_property": ["Our DFT code, r²SCAN single point with density of states, 2 runs (20 atoms, 6×6×6 k-mesh, 11×11×11 k-mesh for the density of states): 29 s each on 16 vCPUs (Intel Xeon).", "Of these, the runs added for the analysis of the shells (methods run: r²SCAN) used 7.7 vCPU-minutes.", "Of these, the runs added for the analysis of the Fermi level (methods run: r²SCAN) used 7.7 vCPU-minutes.", "A calculation may also rest on runs that weren't added for it."]}}